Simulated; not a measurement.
{"material": "amorphous Si₂N₂O", "defect": "C in place of N", "method": "These results are calculated by density functional theory, in the hybrid HSE06 unless a key names another functional. The film is modelled by 6 periodic cells, with no surface, which were chosen from 32 for a low energy, a wide gap and few dangling bonds. First the learned potential PET-MAD-S 1.6 quenched 1 from the melt at about 60 K/ps, with springs to keep hot anions from pairing; learned NEP potentials quenched 5 from the melt at about 4 K/ps and a chosen density, with springs against gas molecules, and the learned PET-MAD-S 1.6 annealed those. r²SCAN then aged each by keeping whichever of over 100 local disturbances lowered it, and r²SCAN+rVV10 relaxed it to zero stress. Plain r²SCAN then relaxed its atoms once more. Each site is a random N atom of a cell. The film only relaxes about the defect, and isn't melted or annealed with it, so an impurity that was there during growth may be bonded otherwise. Our plane-wave PAW DFT code relaxed each charge at fixed volume and spin, first in r²SCAN (500 eV) from distorted starts and from the neighbouring charges' structures, and then in HSE06 (450 eV) from the best of those, at the k-point (¼, ¼, ¼), with Γ too for the band edges. Spin–orbit coupling and zero-point motion are left out. Charged cells have Kumagai and Oba's correction, and vertical levels that of Gake et al., both in our own code, with the film's dielectric constants from perturbation theory in r²SCAN, at Γ in one to three of its cells.", "known_error": "In our tests, mostly on vacancies, H and main-group guests in oxides and nitrides, a site's thermodynamic level in HSE06 moved by 0.05 eV in VASP at the same structures (root mean square), by 0.2 in a cell four times as large, and by 0.2 with 60% more starts, which moved a mean of six sites by 0.1. Most hardly moved, and a few by 1 eV or more. Those starts moved HSE06's vertical levels by 0.4 eV, and formation energies in both HSE06 and r²SCAN by 0.2, apart from two sites in Si₃N₄. Where we compared them, HSE06's gaps of such cells lay from about 1.5 eV under measured ones (SiO₂ and AlN) to about 1 over (Nb₂O₅), so whether a level near an edge is in a real film's gap isn't settled.", "check_against_measurements": "We found no measured level of an identified defect in an amorphous nitride. In HSE06, eleven vertical levels in amorphous oxides were 0.9 eV from measured absorption, photoemission and detrapping energies (root mean square), which misses our bar of 0.6, though an absorption also has the attraction that these leave out. The error in a change was 1.2 eV, against 2.1 for predicting none. HSE06's thermodynamic levels in two silicate glasses failed against redox potentials in melts: under 80% of pairs were in order, and changes were worse than predicting none. A melt compensates each charge and these cells don't, and the errors follow the defect's charge, by about 1 eV for each unit.", "warnings": ["Some of these results are doubtful; see the notes after them."], "definitions": "A level is the Fermi level at which two relaxed charges are equal in energy, whatever barrier lies between them. A vertical level keeps the atoms of its first charge, and has no attraction between electron and hole. Each method's edges are its own highest filled and lowest empty levels of the same cell with nothing added. They can be tail states, and they and the film's own traps can lie on the miscoordinated atoms that a fast quench leaves. U is the level at which a charge gains an electron less that at which it loses one. It is given only at sites where every carrier is on or beside the defect, so its mean needn't be the difference of the mean levels. A carrier counts as spread if under about half of it lies in a sphere of 15 atoms' volume. So small a cell can't hold a shallow, hydrogen-like state. A state with no unpaired electron is spin-restricted. Each method has its own state of each charge, which is the lowest that it found, except that one with a spread carrier has to be 0.7 eV lower to count, and one with a carrier trapped elsewhere 0.5 eV. Charges that weren't tried can be lower, as the film itself can trap further carriers. A bond is any contact within 0.45 Å of the covalent radii's sum that no third atom bridges at over 80°. Formation energies have the Fermi level at the method's own valence edge, and exchange atoms with graphite and N₂ molecules. They leave out what the glass itself gained, where undoing the defect shows a gain. An atom's spin or share is that in its Voronoi cell.", "charges_tried": ["+2", "+1", "0", "−1"], "site": "2 of 6", "place_angstrom": [11.16, 1.14, 9.6], "bonds_of_the_N_that_was_there_in_r2scan": "Si at 1.70, Si at 1.75, Si at 1.77 Å", "the_host_cells_atoms_by_number_of_bonds_in_r2scan": {"N": {"3": 44}, "O": {"2": 21, "3": 1}, "Si": {"4": 43, "5": 1}}, "structure_before_relaxing_made_from_the_r2scan_host": {"lattice_angstrom": [[11.263, -0.016, 0.034], [-0.017, 10.903, 0.056], [0.034, 0.056, 10.665]], "positions_angstrom": {"N1": [6.02, 0.72, 3.54], "N2": [8.65, 7.94, 7.77], "N3": [4.71, 7.51, 4.01], "N4": [7.74, 3.04, 8.18], "N5": [6.32, 3.41, 5.76], "N6": [2.37, 7.29, 5.45], "N7": [6.5, 10.7, 0.97], "N8": [9.62, 5.68, 1.91], "N9": [10.69, 3.6, 8.2], "N10": [6.73, 6.62, 5.93], "N11": [1.25, 10.53, 1.09], "N12": [2.36, 8.03, 0.31], "N13": [1.79, 3.39, 8.07], "N14": [4.74, 6.95, 9.86], "N15": [2.64, 7.97, 8.29], "N16": [6.69, 5.69, 8.48], "N17": [4.61, 8.49, 6.54], "N18": [7.08, 6.24, 0.83], "N19": [3.99, 10.61, 2.2], "N20": [6.16, 3.87, 10.51], "N21": [10.05, 3.63, 3.53], "N22": [0.13, 8.1, 6.72], "N23": [7.45, 0.67, 6.04], "N24": [9.88, 1.01, 4.5], "N25": [3.45, 3.3, 0.99], "N26": [0.91, 2.76, 0.24], "N27": [10.05, 10.53, 7.37], "N28": [9.3, 9.41, 5.38], "N29": [0.41, 9.38, 9.29], "N30": [7.08, 8.58, 10.02], "N31": [9.05, 10.04, 9.87], "N32": [0.37, 3.45, 5.36], "N33": [3.88, 5.75, 7.33], "N34": [4.93, 4.99, 4.56], "N35": [2.87, 6.47, 2.73], "N36": [0.07, 6.18, 4.13], "N37": [4.34, 9.75, 10.13], "N38": [4.14, 2.52, 3.79], "N39": [4.3, 4.11, 8.98], "N40": [4.5, 10.82, 5.25], "N41": [9.05, 2.83, 6.14], "N42": [6.81, 9.15, 4.66], "N43": [0.33, 7.7, 1.61], "O44": [0.87, 5.58, 6.73], "O45": [2.13, 9.99, 6.81], "O46": [8.67, 4.71, 10.08], "O47": [5.34, 8.25, 1.4], "O48": [2.15, 9.01, 3.32], "O49": [10.62, 1.09, 1.84], "O50": [9.45, 7.24, 10.31], "O51": [1.65, 5.37, 0.57], "O52": [4.24, 11.06, 7.78], "O53": [6.55, 0.19, 8.98], "O54": [9.15, 7.69, 3.39], "O55": [7.66, 3.94, 2.01], "O56": [3.64, 3.22, 6.32], "O57": [5.13, 4.85, 2.14], "O58": [8.9, 5.35, 7.1], "O59": [8.79, 10.11, 2.89], "O60": [8.21, 1.54, 2.19], "O61": [2.38, 0.68, 3.57], "O62": [4.5, 1.57, 9.88], "O63": [5.68, 2.27, 1.63], "O64": [7.86, 5.13, 4.17], "O65": [1.39, 3.97, 2.74], "Si66": [9.17, 3.78, 7.54], "Si67": [4.98, 9.83, 1.1], "Si68": [5.76, 7.96, 5.31], "Si69": [3.78, 10.08, 6.59], "Si70": [7.27, 4.25, 9.29], "Si71": [7.35, 10.28, 10.2], "Si72": [10.47, 6.95, 2.75], "Si73": [2.31, 10.43, 2.49], "Si74": [4.16, 0.69, 3.67], "Si75": [7.44, 2.35, 6.53], "Si76": [3.55, 8.22, 9.74], "Si77": [7.74, 6.49, 7.34], "Si78": [1.84, 6.79, 1.35], "Si79": [8.65, 8.37, 9.45], "Si80": [8.77, 5.95, 0.44], "Si81": [2.97, 7.76, 3.92], "Si82": [6.52, 4.7, 1.21], "Si83": [4.6, 3.12, 10.29], "Si84": [6.26, 10.78, 5.0], "Si85": [4.7, 3.4, 5.12], "Si86": [1.82, 3.86, 1.15], "Si87": [3.39, 7.29, 6.86], "Si88": [8.44, 8.99, 4.02], "Si89": [8.8, 4.58, 2.96], "Si90": [10.44, 10.63, 9.03], "Si91": [3.3, 4.08, 7.65], "Si92": [0.54, 2.77, 9.19], "Si93": [6.69, 1.04, 2.08], "Si94": [9.17, 0.13, 5.87], "Si95": [4.92, 0.19, 9.16], "Si96": [4.42, 5.98, 3.3], "Si97": [4.96, 5.7, 8.7], "Si98": [6.57, 5.06, 5.15], "Si99": [0.39, 1.11, 0.57], "Si100": [9.43, 0.71, 2.86], "Si101": [6.05, 7.44, 0.16], "Si102": [0.29, 4.42, 3.88], "Si103": [0.62, 4.0, 6.96], "Si104": [0.92, 8.96, 0.34], "Si105": [0.73, 6.83, 5.68], "Si106": [1.29, 8.92, 7.8], "Si107": [9.85, 8.82, 6.84], "Si108": [4.48, 3.11, 2.29], "Si109": [10.15, 2.64, 4.91], "C110": [11.16, 1.14, 9.6]}}, "gap_in_hse06_ev": 4.63, "gap_in_r2scan_ev": 3.67, "levels": [{"charges": "+2/+1", "above_valence_edge_in_hse06_ev": -0.05, "below_conduction_edge_in_hse06_ev": 4.67, "above_valence_edge_in_r2scan_ev": -0.53, "notes_on_hse06": ["Here it lies below the valence edge, so charge +2 is at best metastable.", "Here a carrier lies mainly on the film's atoms beyond the defect's first neighbours at charge +2, in a trap that the film has anyway or that the defect made."]}, {"charges": "+1/0", "above_valence_edge_in_hse06_ev": 0.12, "below_conduction_edge_in_hse06_ev": 4.5, "above_valence_edge_in_r2scan_ev": -0.61}, {"charges": "0/−1", "above_valence_edge_in_hse06_ev": 2.04, "below_conduction_edge_in_hse06_ev": 2.59, "above_valence_edge_in_r2scan_ev": 1.43}], "vertical_levels": [{"from_charge": "0", "to_charge": "−1", "above_valence_edge_in_hse06_ev": 2.91, "below_conduction_edge_in_hse06_ev": 1.72}, {"from_charge": "−1", "to_charge": "0", "above_valence_edge_in_hse06_ev": 1.18, "below_conduction_edge_in_hse06_ev": 3.45}], "u_by_charge_in_hse06_ev": {"0": 1.91}, "states_in_hse06": [{"charge": "+2", "unpaired_electrons": 1, "carriers": "some trapped elsewhere in the film", "formation_energy_in_r2scan_ev": 4.79, "correction_included_in_hse06_ev": 0.9, "bonds_of_the_added_C": "N at 1.71, Si at 1.77, Si at 1.86, Si at 2.01 Å", "new_bonds_between_anions": ["N29–C110 at 1.71 Å"], "atoms_with_most_spin": [{"atom": "N1", "spin": 0.74, "from_the_added_atom_angstrom": 7.2, "bonds": "Si at 1.71, Si at 1.72, Si at 1.94 Å"}], "other_minima": [{"uncorrected_energy_over_this_in_hse06_ev": 0.33, "unpaired_electrons": 3}], "unpaired_electrons_tried_in_either_method": [1, 3], "starts": {"HSE06": 4, "r²SCAN": 14}, "largest_force_ev_per_angstrom": 0.042, "relaxed_positions_of_atoms_that_moved_over_0.15_angstrom": {"N9": [10.76, 3.4, 8.22], "N11": [1.33, 10.5, 1.28], "N15": [2.63, 8.13, 8.27], "N29": [0.57, 9.91, 9.28], "O44": [0.73, 5.59, 6.8], "O45": [2.15, 10.08, 6.65], "Si73": [2.35, 10.39, 2.66], "Si90": [10.19, 10.69, 8.97], "Si92": [0.77, 2.61, 9.09], "Si99": [0.5, 1.01, 0.63], "Si104": [0.98, 8.99, 0.54], "Si106": [1.33, 9.11, 7.71], "C110": [11.62, 0.66, 9.52]}}, {"charge": "+1", "unpaired_electrons": 0, "carriers": "on or beside the defect", "lowest_of_the_charges_tried_at_fermi_levels": "below 0.12 eV", "formation_energy_in_r2scan_ev": 4.25, "correction_included_in_hse06_ev": 0.25, "bonds_of_the_added_C": "N at 1.71, Si at 1.77, Si at 1.86, Si at 2.01 Å", "new_bonds_between_anions": ["N29–C110 at 1.70 Å"], "other_minima": [{"uncorrected_energy_over_this_in_hse06_ev": -0.15, "unpaired_electrons": 2, "carriers": "some trapped elsewhere in the film"}], "unpaired_electrons_tried_in_either_method": [0, 2], "starts": {"HSE06": 3, "r²SCAN": 12}, "largest_force_ev_per_angstrom": 0.023, "relaxed_positions_of_atoms_that_moved_over_0.15_angstrom": {"N9": [10.76, 3.39, 8.21], "N11": [1.33, 10.5, 1.29], "N29": [0.57, 9.91, 9.29], "O45": [2.16, 10.06, 6.65], "O61": [2.46, 0.66, 3.72], "Si73": [2.37, 10.4, 2.68], "Si90": [10.2, 10.68, 8.97], "Si92": [0.77, 2.6, 9.09], "Si99": [0.5, 1.0, 0.64], "Si104": [0.99, 8.99, 0.56], "Si106": [1.34, 9.11, 7.71], "C110": [11.62, 0.66, 9.53]}}, {"charge": "0", "unpaired_electrons": 1, "carriers": "on or beside the defect", "lowest_of_the_charges_tried_at_fermi_levels": "above 0.12 eV and below 2.04 eV", "formation_energy_in_r2scan_ev": 3.64, "bonds_of_the_added_C": "Si at 1.77, Si at 1.84, Si at 1.85 Å", "atoms_with_most_spin": [{"atom": "C110", "spin": 0.76}], "unpaired_electrons_tried_in_either_method": [1], "starts": {"HSE06": 1, "r²SCAN": 11}, "largest_force_ev_per_angstrom": 0.015}, {"charge": "−1", "unpaired_electrons": 0, "lowest_of_the_charges_tried_at_fermi_levels": "above 2.04 eV", "formation_energy_in_r2scan_ev": 5.07, "correction_included_in_hse06_ev": 0.29, "bonds_of_the_added_C": "Si at 1.71, Si at 1.76, Si at 1.77 Å", "unpaired_electrons_tried_in_either_method": [0], "starts": {"HSE06": 1, "r²SCAN": 6}, "largest_force_ev_per_angstrom": 0.012}], "notes_on_the_results": {"warnings": ["In Si₃N₄, in both HSE06 and r²SCAN, a longer search lowered a few sites of defects in place of N by 2 eV or more, as the network rebonded about them, so these formation energies are the least settled."]}}